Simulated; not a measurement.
{"material": "WRh₃ on AlGaN₂(0001)", "family": "contacts to nitride semiconductors", "design": {"semiconductor": "AlGaN2", "face": "(0001)", "contact": "WRh3"}, "name": "WRh₃ on AlGaN₂(0001)", "semiconductor": "AlGaN2", "semiconductor_face": "(0001)", "contact": "WRh3", "contact_structure": "relaxed from COD 1523678", "contact_space_group": "P6_3/mmc", "spin": "none, so any magnetic order is left out", "terminating_element": null, "segregated_element": null, "method": "Periodic cells of alternating semiconductor and contact, each with two interfaces and its own orientation of the contact, which takes the strain. The learned potential PET-MAD chose each cell's endings and arrangement. Our DFT code then relaxed all but the semiconductor's middle in r²SCAN (PAW, 480 eV). A barrier joins r²SCAN's Fermi level to the bulk's HSE06 band edges through the electrostatic potential in that middle, with spin–orbit coupling in the valence edge. It is the named face's, and the interface energy is the mean of that face's and the opposite one's. The interface energy is against the bulk semiconductor and the strained contact, whose strain energy is the learned potential's, at the chemical potentials given, which are in the middle of any range that is left free, and against the pure element for any added atoms. That with no reservoir has each cell at the potentials that favour it least, of those that the two crystals allow with the difference between the two mixed elements held as given. A relaxation has settled once its forces are under 0.12 eV/Å and the next step promises under 0.03 eV, or once they are under 0.35 eV/Å and two steps have gained under 0.03 eV.", "check_against_measurements": {"summary": "This method failed its comparison with measurements on such contacts. Against published electron barriers of 13 contacts on GaN and AlN, it was 1.16 eV off (root mean square), though studies of n-type and p-type layers differ by more than that among themselves. Within one study, the difference between two contacts was 1.00 eV off, which is worse than the 0.42 eV of predicting none. AlGaN₂, BN, most compounds and interface energies are unchecked. That comparison came before the search was made to favour stoichiometric faces, and a rerun of most of its cases was still worse than predicting none. The calculated gaps of GaN and AlN are 3.15 and 5.61 eV, against a measured 3.43 (Liu et al., MRS Proceedings) and 6.02 (Physical Review B 82, 075208, 2010). So these values are this method's, and aren't known to be a real contact's.", "properties": {}}, "notes": ["with one cell, the barrier is that of the arrangement found, and another search could give a different one", "across this face the ordered alloy is a stack of pure planes, and each face is tried with only three of its four endings, so which parent compound's layer the contact meets, and a surplus of up to a plane, needn't be a preference", "on this polar face the barrier is rough, as the potential's slope in the semiconductor's middle is followed in a straight line to the face", "every interface is clean and at 0 K; the search lets the outer 3 to 4 Å of each crystal mix, which for a reactive metal can take up most or all of the contact, as that may be only 11 Å thick", "the search is short and can miss the lowest arrangement, and the barriers have no image lowering or band bending", "the k-mesh is shifted to leave out the zone's centre, so states at a band's very edge aren't sampled; a negative barrier means that the Fermi level lies in the band, and its size is rough", "VASP supplied the band edges' small steps from the k-mesh to the true extrema, and the spin–orbit shift", "the two mixed elements' chemical potentials differ as the energies of formation of AlN and GaN do, or as nearly as the contact allows", "in choosing the cells, any more or less N than a stoichiometric face has was priced at whichever end of the semiconductor's range of chemical potentials favours it least", "AlGaN₂ is an ordered crystal, which stands for the alloy with equal parts", "the search could add or remove outer atoms, so the element that meets the contact needn't be the one that usually ends this face"], "electron_barrier_eV": 2.38, "hole_barrier_eV": 1.8, "hse06_band_gap_eV": 4.18, "interface_energy_J_per_m2": 1.42, "interface_energy_with_no_reservoir_J_per_m2": 1.88, "values_are": "means over the cells", "cells_without_a_result": 0, "barrier_standard_error_eV": 0.27, "barrier_standard_error_is": "from the 0.27 eV by which such a contact's cells usually scatter", "chemical_potentials_against_the_elements_eV": {"Al": -2.6, "Ga": -0.65, "N": -0.65, "W": -0.56, "Rh": -0.19}, "cells": [{"contact_face": "(0001)", "contact_strains_percent": [-0.4, -0.4], "area_angstrom2": 25.7, "formula": "Al12Ga14N24Rh22W7", "electron_barrier_eV": 2.38, "hole_barrier_eV": 1.8, "interface_energy_J_per_m2": 1.42, "rough_electron_barrier_at_the_opposite_face_eV": 2.13, "k_mesh": [6, 6, 1], "largest_force_eV_per_angstrom": 0.051, "relaxation_settled": true, "thickest_mixed_layer_angstrom": 0.0, "contact_atoms": 29, "contact_atoms_over_3.6_angstrom_from_the_semiconductors": 21, "structure_from_the_learned_potential": {"lattice_angstrom": [[0.0, 5.448, 0.0], [-4.718, -2.724, 0.0], [1.601, 1.252, 37.938]], "species": ["Rh", "Rh", "W", "Rh", "W", "Rh", "Rh", "Rh", "Rh", "Ga", "Ga", "N", "N", "N", "Al", "Al", "Al", "N", "N", "N", "Ga", "Ga", "Ga", "N", "N", "N", "Al", "Al", "Al", "N", "N", "N", "Ga", "Ga", "Ga", "N", "N", "N", "Al", "Al", "Al", "N", "N", "N", "Ga", "Ga", "Ga", "Al", "N", "N", "N", "Al", "Al", "N", "N", "Ga", "Ga", "Ga", "N", "W", "Rh", "Rh", "Rh", "Rh", "Rh", "Rh", "W", "Rh", "Rh", "Rh", "W", "Rh", "Rh", "Rh", "W", "Rh", "Rh", "Rh", "W"], "cartesian_positions_angstrom": [[-4.001, 0.081, -14.107], [-3.959, 2.819, -14.087], [-1.601, 4.224, -14.057], [-1.594, 1.466, -14.081], [-3.16, 1.388, -12.033], [-3.152, -1.181, -11.885], [-0.838, 2.874, -11.809], [-0.754, 0.162, -11.796], [-3.132, 2.43, -9.881], [-1.505, 4.385, -9.844], [-0.071, 1.658, -9.811], [-1.568, 4.54, -7.908], [-0.003, 1.817, -7.886], [-3.145, 1.805, -7.85], [-3.142, 0.015, -7.332], [-4.703, 2.706, -7.308], [-1.589, 2.711, -7.308], [-3.145, -0.004, -5.44], [-0.007, 0.002, -5.425], [-1.57, 2.728, -5.424], [-4.717, -0.906, -4.756], [-1.576, 4.542, -4.753], [-3.146, 1.815, -4.762], [-4.718, -0.908, -2.798], [-1.573, 4.54, -2.798], [-3.145, 1.816, -2.798], [-3.145, 0.0, -2.226], [0.0, 0.0, -2.226], [-1.573, 2.724, -2.226], [-3.145, 0.0, -0.334], [0.0, 0.0, -0.334], [-1.573, 2.724, -0.334], [-4.718, -0.908, 0.334], [-1.573, 4.54, 0.334], [-3.145, 1.816, 0.334], [-4.718, -0.908, 2.3], [-1.573, 4.54, 2.3], [-3.145, 1.816, 2.3], [-3.145, 0.0, 2.872], [0.0, 0.0, 2.872], [-1.573, 2.724, 2.872], [-3.147, 0.002, 4.768], [-0.002, 0.0, 4.772], [-1.573, 2.725, 4.764], [-4.721, -0.904, 5.429], [-1.576, 4.538, 5.429], [-3.142, 1.818, 5.429], [-1.573, 2.725, 7.982], [-4.723, -0.899, 7.396], [-3.137, 1.817, 7.397], [-1.577, -0.915, 7.396], [-4.718, 2.726, 7.939], [-3.145, 0.001, 7.963], [-0.002, 5.45, 9.812], [-3.147, 0.001, 9.862], [-3.18, 1.824, 10.565], [-4.708, -0.938, 10.566], [-1.551, -0.882, 10.565], [-1.574, 2.725, 9.921], [-1.581, 2.721, 13.029], [-3.963, 1.347, 12.943], [-3.912, -1.39, 12.944], [-1.572, 0.02, 12.946], [-0.016, 2.705, 15.12], [-2.376, 1.37, 15.12], [-2.352, 4.084, 15.123], [-0.007, 5.443, 15.048], [-3.936, -1.372, 17.299], [-3.948, 1.362, 17.299], [-1.576, 0.005, 17.3], [-1.582, 2.722, 17.322], [-0.01, 2.719, 19.484], [-2.372, 1.36, 19.486], [-2.364, 4.085, 19.487], [-0.009, 5.449, 19.479], [-3.941, -1.367, 21.665], [-3.953, 1.371, 21.664], [-1.573, -0.0, 21.669], [-1.58, 2.718, 21.665]]}, "structure_relaxed_in_r2scan": {"lattice_angstrom": [[0.0, 5.448, 0.0], [-4.718, -2.724, 0.0], [1.586, 1.236, 37.893]], "species": ["Rh", "Rh", "W", "Rh", "W", "Rh", "Rh", "Rh", "Rh", "Ga", "Ga", "N", "N", "N", "Al", "Al", "Al", "N", "N", "N", "Ga", "Ga", "Ga", "N", "N", "N", "Al", "Al", "Al", "N", "N", "N", "Ga", "Ga", "Ga", "N", "N", "N", "Al", "Al", "Al", "N", "N", "N", "Ga", "Ga", "Ga", "Al", "N", "N", "N", "Al", "Al", "N", "N", "Ga", "Ga", "Ga", "N", "W", "Rh", "Rh", "Rh", "Rh", "Rh", "Rh", "W", "Rh", "Rh", "Rh", "W", "Rh", "Rh", "Rh", "W", "Rh", "Rh", "Rh", "W"], "cartesian_positions_angstrom": [[-3.967, 0.114, -14.08], [-3.93, 2.834, -14.078], [-1.585, 4.247, -14.011], [-1.584, 1.492, -14.067], [-3.135, 1.445, -12.0], [-3.139, -1.143, -11.872], [-0.801, 2.911, -11.833], [-0.764, 0.193, -11.821], [-3.142, 2.426, -9.886], [-1.485, 4.375, -9.845], [-0.118, 1.642, -9.806], [-1.572, 4.535, -7.908], [-0.008, 1.811, -7.886], [-3.149, 1.803, -7.833], [-3.147, 0.01, -7.334], [-4.707, 2.701, -7.308], [-1.592, 2.706, -7.308], [-3.146, -0.012, -5.434], [-0.009, -0.002, -5.418], [-1.57, 2.724, -5.418], [-4.718, -0.911, -4.756], [-1.577, 4.537, -4.753], [-3.148, 1.809, -4.766], [-4.718, -0.908, -2.798], [-1.573, 4.54, -2.798], [-3.145, 1.816, -2.798], [-3.145, 0.0, -2.226], [0.0, 0.0, -2.226], [-1.573, 2.724, -2.226], [-3.145, 0.0, -0.334], [0.0, 0.0, -0.334], [-1.573, 2.724, -0.334], [-4.718, -0.908, 0.334], [-1.573, 4.54, 0.334], [-3.145, 1.816, 0.334], [-4.718, -0.908, 2.3], [-1.573, 4.54, 2.3], [-3.145, 1.816, 2.3], [-3.145, 0.0, 2.872], [0.0, 0.0, 2.872], [-1.573, 2.724, 2.872], [-3.146, 0.0, 4.766], [-0.001, 0.0, 4.77], [-1.574, 2.724, 4.76], [-4.723, -0.904, 5.429], [-1.576, 4.535, 5.429], [-3.141, 1.817, 5.429], [-1.575, 2.724, 7.997], [-4.728, -0.9, 7.391], [-3.137, 1.819, 7.392], [-1.578, -0.919, 7.392], [-4.721, 2.725, 7.942], [-3.148, -0.0, 7.96], [-0.004, 5.448, 9.808], [-3.149, 0.0, 9.844], [-3.191, 1.81, 10.564], [-4.693, -0.942, 10.568], [-1.561, -0.867, 10.567], [-1.575, 2.724, 9.939], [-1.58, 2.72, 12.991], [-3.917, 1.373, 12.974], [-3.954, -1.359, 12.972], [-1.572, -0.02, 12.975], [-0.011, 2.717, 15.137], [-2.358, 1.362, 15.136], [-2.362, 4.071, 15.14], [-0.003, 5.441, 15.041], [-3.938, -1.367, 17.313], [-3.936, 1.361, 17.304], [-1.577, 0.002, 17.308], [-1.578, 2.721, 17.296], [0.002, 2.728, 19.477], [-2.367, 1.363, 19.477], [-2.363, 4.092, 19.477], [-0.004, 5.448, 19.469], [-3.935, -1.369, 21.64], [-3.939, 1.367, 21.657], [-1.572, 0.006, 21.651], [-1.575, 2.718, 21.649]]}}], "notes_on_the_results": {"notes": ["the search could add or remove atoms at the chemical potentials given, as if from a reservoir, and the interface energy includes what that gained; had the two crystals been their only source, with pure elements left over or the alloy's proportions shifted, the same cells would give 1.88 J/m², or less if those elements reacted in turn"]}, "run_times": ["structure search with the learned potential PET-MAD (79 atoms): 404 s on 16 vCPUs (AMD EPYC).", "r²SCAN relaxation in our DFT code (79 atoms): 154 s on 16 vCPUs (AMD EPYC).", "r²SCAN single point in our DFT code (79 atoms): 385 s on 16 vCPUs (AMD EPYC)."]}